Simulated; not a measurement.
{"formula": "Ba3In2P4", "space_group": "C2/c", "property": "point defect", "of": {"defect": "K on Ba's site", "site": ["Ba", "8f", 0.1225, 0.3705, 0.5438]}, "method": {"name": "r²SCAN+rVV10 supercell at one k-point, searched from several starting structures in PBEsol, corrected for its size, and set against HSE06's band edges", "program": "VASP 6.6.1, with our DFT code for the band edges and the permittivity, and pydefect 0.10.1 for the correction", "known_error": "Twenty-four acceptors' levels were 0.26 eV from measured ones on average, and mostly too deep; formation energies were 0.5 eV off for Schottky and Frenkel pairs, nearly all in halides, and a like calculation of neutral oxygen vacancies was 0.8 eV off."}, "notes": ["Charges from +1 to −1 were calculated, in a supercell of 54 atoms whose images lie 10.9 Å apart. There, at one mean-value k-point, away from Γ, VASP relaxed eleven defect structures with PBEsol, and then, with r²SCAN+rVV10, the best at each charge that the defect held. A relaxation stops, often at its first step in the second functional, once it is predicted to gain under 4 meV more in the first or 8 meV in the second, and that gain is counted. One that runs out of steps may have up to 50 meV left. The size correction (after Kumagai and Oba) uses a static permittivity of 16 to 21 by axis. Of two sites it is on the one that is lowest at a charge of −1, by 0.06 eV in PBEsol. Its other charges were started only there, and on another site its levels may differ.", "Only the nearest neighbours are listed, so longer bonds may be left out.", "The remaining notes are on the crystal's structure and ground state.", "The gap in r²SCAN+rVV10 is typically 20 to 30% too narrow, by our tests."], "caution": "Some of these results are doubtful; see the notes after them.", "structure": {"cell": {"a": 14.012, "b": 10.871, "c": 7.07, "beta": 90.14}, "sites": [["Ba", "4e", 0, 0.0989, 0.25], ["Ba", "8f", 0.1225, 0.3705, 0.5438], ["In", "8f", 0.2037, 0.1224, 0.9158], ["P", "8f", 0.1162, 0.3253, 0.027], ["P", "8f", 0.1581, 0.0854, 0.568]], "relaxed_in": "r²SCAN+rVV10", "starting_structure": "a calculated one from the Materials Project"}, "values": {"host_band_gap_eV": 1.82, "stable_charges": [0, -1], "transition_levels": [{"charges": "0/-1", "above_valence_band_eV": 0.02, "below_conduction_band_eV": 1.8, "kind": "shallow acceptor"}], "formation_energy_with_fermi_level_at_valence_band_top_eV": {"0": 0.84, "-1": 0.85}, "formation_energy_with_fermi_level_in_mid_gap_eV": -0.06, "growth_for_these_energies": {"favours_the_defect": "most", "chemical_potentials_from_elements_at_0_K_eV": {"K": -0.77, "Ba": -2.28}, "in_equilibrium_with": ["solid BaIn₂P₂ from the Materials Project", "solid K₂P₃ from the Materials Project", "solid KInP from Alexandria"]}}, "ground_state": {"method": "r²SCAN+rVV10", "program": "our DFT code", "energy_above_hull_meV_per_atom": 0, "magnetic_order": "none"}, "notes_on_the_results": {"notes": ["Aligned by the mean electrostatic potential, HSE06's valence-band top lies 0.22 eV below r²SCAN+rVV10's, and its conduction-band bottom 0.18 eV above r²SCAN+rVV10's, whose gap is 1.42 eV with the supercell's settings. Unless it is said below, a deep level stays put while those edges move, so its depth changes by that edge's shift.", "The level (0/−1) is shallow: no deeper state of its hole was found by a search that began in PBEsol, and a hydrogen-like model with a calculated band mass of 0.46 free-electron masses binds it by roughly 0.019 eV.", "At a charge of −1, it has 6 P at 3.16 to 3.86 Å and 1 In at 3.63 Å, where Ba had 6 P at 3.14 to 3.69 Å and 1 In at 3.68 Å.", "With the Fermi level at the valence-band top, the formation energy is 1.77 eV at a charge of +1. By these runs that charge is never stable, and in a larger cell the defect may not keep it.", "With the Fermi level less than 0.97 eV below the conduction-band bottom its energy is below zero, so it would form until it had pushed the Fermi level back.", "The remaining notes are on the crystal's structure and ground state.", "Learned potentials relaxed some other structures of this formula and put them higher, and DFT didn't calculate them, so one may still be lower."]}, "run_times": {"this_property": ["Our DFT code, r²SCAN single point (18 atoms, 24 k-points): 9 s on 4 vCPUs (AMD EPYC).", "Our DFT code, r²SCAN single point (18 atoms, 90 k-points): 9 s on 16 vCPUs (AMD EPYC).", "Our DFT code, r²SCAN single point with band energies, 3 runs (18 atoms, 24 k-points): from 9 s (bands at 15 k-points) to 17 s (bands at 58 k-points) on 16 vCPUs (AMD EPYC), summing to 36 s.", "Our DFT code, HSE06 single point with band energies (18 atoms, 30 k-points, bands at 3 k-points): 4.6 min on 32 vCPUs (AMD EPYC).", "Our DFT code, r²SCAN single point with band energies (18 atoms, 36 k-points, bands at 4 k-points): 23 s on 4 vCPUs (AMD EPYC).", "Our DFT code, r²SCAN DFPT Γ-point phonons, permittivity and Born charges with their ground state (18 atoms, 30 k-points, further k-points of its own for the field's response): 2.4 min on 16 vCPUs (AMD EPYC).", "pydefect, finite-size charge corrections, 11 runs: 2 to 3 s each on 4 vCPUs, summing to 23 s.", "Its runs, timed or not, include those on the perfect crystal, and any on an element, but not those behind its hull of competing phases."]}}